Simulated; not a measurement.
{"formula": "CuInSe2", "space_group": "P-4m2", "property": "surface energy and work function", "of": {"face": "(1 0 0)", "terminations": ["CuSe, with InSe at 2.05 Å beneath it as cut", "InSe, with CuSe at 2.05 Å beneath it as cut"]}, "method": {"name": "r²SCAN+rVV10 on a slab", "program": "dft", "known_error": "In our r²SCAN tests, work functions were 0.2 eV too low on average and up to 0.7 (37 faces of 16 crystals), and five elements' mean surface energies within 21% of measurement; compounds' are untested."}, "notes": ["The surface stress is rough: in our test on one face of a metal, it went from 0.8 to 1.9 N/m with the mesh and the thickness.", "The cut breaks 4.2 Cu–Se (2.41 Å) and 4.2 In–Se (2.61 Å) bonds per nm², for the two new faces together.", "The slab's two sides differ, so its energy and stress are their means, and any pair of numbers is in the order of the terminations.", "The slab is bare and stoichiometric. A learned potential (PET-OMat) chose its cut and starting positions, from which r²SCAN+rVV10 relaxed it, with its middle held. A reconstruction may have been missed, and no other thickness was tried.", "The remaining notes are on the crystal's structure and ground state.", "r²SCAN+rVV10 puts Cu's and Ag's filled d levels too high, so such a compound's gap is typically 0.6 to 1.1 eV too narrow, and can close."], "caution": "Some of these results are doubtful; see the notes after them.", "values": {"mean_surface_energy_J_per_m2": 0.69, "work_function_eV": [5.53, 4.5], "mean_tensile_surface_stress_averaged_over_directions_N_per_m": 0.7, "outer_atoms_move_out_from_slab_middle_A": [{"Cu": -0.54, "Se": 0.14}, {"In": -0.86, "Se": 0.41}]}, "measured": ["Measured on CuInSe2 (chalcopyrite, I-42d): work function 5.2 eV."], "structure": {"cell": {"a": 4.104, "c": 5.751}, "sites": [["Cu", "1a", 0, 0, 0], ["In", "1c", 0.5, 0.5, 0.5], ["Se", "2g", 0, 0.5, 0.2197]], "relaxed_in": "r²SCAN+rVV10", "starting_structure": "a calculated one from the Alexandria database", "slab": {"atoms": 16, "thickness_A": 16.4, "surface_cell": {"a": 4.1, "b": 5.75, "gamma": 90.0}}}, "ground_state": {"method": "r²SCAN+rVV10", "program": "dft", "energy_above_hull_meV_per_atom": 0, "magnetic_order": "none"}, "notes_on_the_results": {"notes": ["Relaxing moves In atoms by up to 1.2 Å, so the values are of a face that has rearranged, and may no longer end as it was cut.", "Another cut of this face gives 0.62 J/m².", "Another cut of this face gives 0.67 J/m²."]}, "run_times": {"this_property": ["The learned potential PET-OMat, first guess at the structure, which DFT may not use (4 atoms): 8 s on 4 vCPUs (AMD EPYC).", "The learned potential PET-OMat, screening and relaxations of candidate slabs, 3 runs (at most 112 atoms): from 26 s (1 face) to 2.4 min (12 faces) on 16 vCPUs, summing to 3.7 min.", "r²SCAN+rVV10 relaxation in a fixed cell, 5 runs (cell with vacuum): from 30 s (24 atoms, 49 k-points, 4 steps) to 2.0 min (40 atoms, 30 k-points, 5 steps) on 16 vCPUs (AMD EPYC), summing to 5.9 min.", "r²SCAN+rVV10 single point, 8 runs: from 14 s (8 atoms, 1,200 k-points) to 98 s (40 atoms, 56 k-points, cell with vacuum) on 16 vCPUs (AMD EPYC), summing to 5.7 min.", "r²SCAN+rVV10 single point (4 atoms, 2,240 k-points): 33 s on 4 vCPUs (AMD EPYC).", "r²SCAN+rVV10 single point with band energies, 3 runs (cell with vacuum): from 37 s (24 atoms, 100 k-points, bands at 17 k-points) to 99 s (32 atoms, 70 k-points, bands at 21 k-points) on 16 vCPUs (AMD EPYC), summing to 3.7 min.", "Together these used 5.1 vCPU-hours.", "These runs were for 5 cuts of its faces together."]}}